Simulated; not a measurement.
{"material": "LaPtSi2", "space_group": "Cmcm (63)", "method": "Plane-wave PAW DFT in our DFT code, on a perfect, fully ordered crystal, which may really be disordered, or stable only at another pressure or temperature. The main method, r²SCAN, relaxed it at 0 K within its space group, and searched its primitive cell for a lower electronic or magnetic state. Its Fermi surface is in r²SCAN, PBEsol, LAK (the meta-GGA of Lebeda, Aschebrock and Kümmel), HSE06 and r²SCAN with spin–orbit coupling, all from that structure and any moments, with no further search. Spin–orbit coupling is left out unless it's named. The interpolated bands were cut into sheets at a row of energies, for a thermal mean at 295 K, and Chambers's formula was summed over the electrons' semiclassical orbits on them, without magnetic breakdown. Except in any section on phonons, the scattering isn't calculated. Every state is assumed to have either the same mean free path λ or the same relaxation time, whose size then cancels from the weak-field Hall coefficient. In r²SCAN with spin–orbit coupling the sheets are the program's coarser ones, since the run with the usual ones failed. The Hall tensors for assumed scattering in r²SCAN with spin–orbit coupling, at 295 K, and any bands' parts of them, come instead from further runs, in which our own code summed the weak-field limit of Chambers's formula over the sheets' triangles, with no orbits. Those sheets were cut at the usual accuracy, though in r²SCAN with spin–orbit coupling without the program's optional refinement.", "definitions": "The Hall tensor R is that of E = (R B) × J, and is negative for electrons. Its mean is a third of its trace. The Hall density is 1/|eR|, from that mean, and counts the carriers only for a single round pocket. ρλ is the resistivity times an equal path, and its mean is that of the mean conductivity. The Hall mobility is the size of the mean R over the mean resistivity, so in an anisotropic metal it mixes directions. It's left out where the anisotropy is extreme, or puts it above the mobility for every choice of axes. The ballistic conductance is per area of the named plane. x lies along a, y in the plane of a and b, and z at right angles to both.", "tests": "Our tests, as shares of a Hall tensor's largest component (or of 0.5e-10 m³/C, if that is more), for assumed scattering: in the main method, finer meshes and sheets moved about 4,000 metals' tensors at 0 K by a median 0.3%, about one in 100 by over 10%, and the worst by 56%. Our own sum over the triangles stands in for the orbits where the usual sheets failed, where ρλ differs over tenfold between directions, or where the tensors at 0 and 295 K lie very far apart. In PBEsol, VASP with BoltzTraP2 repeated 131 cells of up to 8 atoms within a median 2.5% for equal paths and 5% for equal times, though a tenth were over about 20% off, and the worst 73%. The finer settings moved the mean transverse magnetoresistance at 100 T nm by a median 0.3% of itself and up to 20%, where it's over 0.001%. HSE06's k-mesh is twice as coarse as the others', and neither it nor the phonons' meshes were tested.", "lab_check": "Our Hall coefficients missed their lab check, which was fixed beforehand for equal paths. In 15 nonmagnetic compounds at room temperature, two of them silicides and none an aluminide, the main method's differed from the measured ones by a median 59%, with one sign wrong, and 5 of 14 elements' signs were wrong too. For equal times the compounds' differed by 57%, with no sign wrong. With the phonons' own scattering they differed by 39%, with no sign wrong, in the 14 that gave a value. Most of the measurements are of films or were read off figures, and three doubtful ones were left out. Other studies of three of our worst misses, which we looked for only afterwards, differ from those used by up to tenfold and lie nearer to ours, so these figures may overstate our errors up to twofold.", "doubts": ["Some of these results are doubtful; see the notes after them."], "with_the_phonons'_scattering": "Its phonons weren't calculated, so its stability is unchecked too.", "Hall_coefficient_at_295_K_for_assumed_scattering_1e-10_m3_C": {"r²SCAN": {"equal_mean_free_paths": {"field along a": 4.57, "field along b": 2.06, "field along c": 3.71, "mean": 3.45}, "equal_relaxation_times": {"field along a": 3.15, "field along b": 1.2, "field along c": 3.13, "mean": 2.49}}, "PBEsol": {"equal_mean_free_paths": {"field along a": 4.43, "field along b": 2.42, "field along c": 4.7, "mean": 3.85}, "equal_relaxation_times": {"field along a": 3.41, "field along b": 1.26, "field along c": 3.25, "mean": 2.64}}, "LAK": {"equal_mean_free_paths": {"field along a": 4.62, "field along b": 2.07, "field along c": 3.8, "mean": 3.5}, "equal_relaxation_times": {"field along a": 3.05, "field along b": 1.22, "field along c": 3.22, "mean": 2.49}}, "HSE06": {"equal_mean_free_paths": {"field along a": 4.38, "field along b": 1.64, "field along c": 3.84, "mean": 3.29}, "equal_relaxation_times": {"field along a": 3.16, "field along b": 0.804, "field along c": 3.02, "mean": 2.33}}, "r²SCAN with spin–orbit coupling": {"equal_mean_free_paths": {"field along a": 3.13, "field along b": 1.34, "field along c": 3.63, "mean": 2.7}, "equal_relaxation_times": {"field along a": 2.39, "field along b": -0.014, "field along c": 2.93, "mean": 1.77}}}, "its_mean_for_equal_paths": {"sign": "All 5 methods with a value have it positive, though they share that assumption.", "range_across_methods_1e-10_m3_C": 1.15, "as_percent_of_their_mean_size": 34.0}, "from_that_mean": {"r²SCAN": {"sign": "as of holes", "Hall_density_1e22_per_cm3": 1.81, "Hall_density_per_atom": 0.357, "Hall_mobility_for_each_nm_of_path_cm2_V_s": 2.0}, "PBEsol": {"sign": "as of holes", "Hall_density_1e22_per_cm3": 1.62, "Hall_density_per_atom": 0.319, "Hall_mobility_for_each_nm_of_path_cm2_V_s": 2.29}, "LAK": {"sign": "as of holes", "Hall_density_1e22_per_cm3": 1.79, "Hall_density_per_atom": 0.352, "Hall_mobility_for_each_nm_of_path_cm2_V_s": 2.03}, "HSE06": {"sign": "as of holes", "Hall_density_1e22_per_cm3": 1.9, "Hall_density_per_atom": 0.374, "Hall_mobility_for_each_nm_of_path_cm2_V_s": 1.9}, "r²SCAN with spin–orbit coupling": {"sign": "as of holes", "Hall_density_1e22_per_cm3": 2.31, "Hall_density_per_atom": 0.455, "Hall_mobility_for_each_nm_of_path_cm2_V_s": 1.47}}, "by_band_in_r²SCAN_for_equal_paths": {"about": "The bands near the Fermi level, upwards in energy, but for those with next to no part. Two that a screw axis sticks together on a face of the zone count as one.", "bands": [{"percent_of_the_conductivity": 31.3, "part_of_the_mean_Hall_coefficient_1e-10_m3_C": 3.96}, {"percent_of_the_conductivity": 68.7, "part_of_the_mean_Hall_coefficient_1e-10_m3_C": -0.515}]}, "magnetoresistance": {"about": "The rise of the resistivity in a field, in % and to no finer than 0.001, for equal paths. It depends only on the field times the path. A mean is over fields and currents along x, y and z. These values have no lab check.", "transverse_mean": {"r²SCAN": {"100 T nm": 2.1, "1000 T nm": 44.0}, "PBEsol": {"100 T nm": 2.1, "1000 T nm": 48.0}, "LAK": {"100 T nm": 2.1, "1000 T nm": 44.0}, "HSE06": {"100 T nm": 2.1, "1000 T nm": 44.0}, "r²SCAN with spin–orbit coupling": {"100 T nm": 1.7, "1000 T nm": 43.0}}, "longitudinal_mean": {"r²SCAN": {"100 T nm": 0.82, "1000 T nm": 14.0}, "PBEsol": {"100 T nm": 0.74, "1000 T nm": 14.0}, "LAK": {"100 T nm": 0.81, "1000 T nm": 14.0}, "HSE06": {"100 T nm": 0.84, "1000 T nm": 14.0}, "r²SCAN with spin–orbit coupling": {"100 T nm": 0.57, "1000 T nm": 12.0}}, "in_r²SCAN_at_100_T_nm": {"field along x": {"current along x": 0.64, "current along y": 3.1, "current along z": 2.5}, "field along y": {"current along x": 1.4, "current along y": 1.1, "current along z": 2.3}, "field along z": {"current along x": 0.98, "current along y": 2.5, "current along z": 0.71}}}, "Fermi_surface": {"r²SCAN": {"rho_lambda_1e-16_ohm_m2": {"along a": 14.8, "along b": 28.8, "along c": 14.0, "mean": 17.3}, "mean_speed_1e5_m_s": 7.31, "ballistic_conductance_1e15_S_m2": {"(001)": 0.496, "(100)": 0.472, "(010)": 0.302, "(110)": 0.467, "(101)": 0.478, "(011)": 0.492, "(111)": 0.474}}, "PBEsol": {"rho_lambda_1e-16_ohm_m2": {"along a": 13.7, "along b": 29.5, "along c": 14.0, "mean": 16.8}, "mean_speed_1e5_m_s": 6.63, "ballistic_conductance_1e15_S_m2": {"(001)": 0.498, "(100)": 0.5, "(010)": 0.301, "(110)": 0.493, "(101)": 0.494, "(011)": 0.493, "(111)": 0.49}}, "LAK": {"rho_lambda_1e-16_ohm_m2": {"along a": 14.8, "along b": 28.9, "along c": 13.9, "mean": 17.2}, "mean_speed_1e5_m_s": 7.46, "ballistic_conductance_1e15_S_m2": {"(001)": 0.498, "(100)": 0.473, "(010)": 0.302, "(110)": 0.468, "(101)": 0.479, "(011)": 0.493, "(111)": 0.475}}, "HSE06": {"rho_lambda_1e-16_ohm_m2": {"along a": 14.8, "along b": 29.5, "along c": 14.0, "mean": 17.3}, "mean_speed_1e5_m_s": 8.34, "ballistic_conductance_1e15_S_m2": {"(001)": 0.495, "(100)": 0.472, "(010)": 0.298, "(110)": 0.467, "(101)": 0.478, "(011)": 0.49, "(111)": 0.474}}, "r²SCAN with spin–orbit coupling": {"rho_lambda_1e-16_ohm_m2": {"along a": 15.1, "along b": 32.9, "along c": 15.1, "mean": 18.4}, "mean_speed_1e5_m_s": 6.76, "ballistic_conductance_1e15_S_m2": {"(001)": 0.459, "(100)": 0.457, "(010)": 0.271, "(110)": 0.451, "(101)": 0.453, "(011)": 0.455, "(111)": 0.449}}}, "at_0_K": {"Hall_coefficient_1e-10_m3_C": {"r²SCAN": {"equal_mean_free_paths": {"field along a": 4.56, "field along b": 1.65, "field along c": 3.88, "mean": 3.36}, "equal_relaxation_times": {"field along a": 3.31, "field along b": 1.07, "field along c": 3.17, "mean": 2.52}}}, "largest_change_of_a_component_with_finer_meshes_and_sheets_in_r²SCAN": {"equal_mean_free_paths": {"1e-10_m3_C": 0.022, "percent_of_the_largest_component": 0.5}, "equal_relaxation_times": {"1e-10_m3_C": 0.015, "percent_of_the_largest_component": 0.5}}}, "copper_calculated_likewise": {"Hall_coefficient_at_295_K_1e-10_m3_C": {"with_the_phonons'_scattering": {"r²SCAN": -0.399, "PBEsol": -0.389, "RPBE": -0.477}, "equal_mean_free_paths": {"r²SCAN": -0.357, "PBEsol": -0.358, "LAK": -0.35, "HSE06": -0.375}, "equal_relaxation_times": {"r²SCAN": -0.452, "PBEsol": -0.453, "LAK": -0.444, "HSE06": -0.472}}, "transverse_magnetoresistance_at_100_T_nm_percent": {"r²SCAN": 0.027, "PBEsol": 0.027, "LAK": 0.027, "HSE06": 0.028}}, "structure_in_r²SCAN": {"conventional_cell": {"lengths_A": [4.3622, 16.9144, 4.2715], "angles_deg": [90.0, 90.0, 90.0]}, "primitive_vectors_A": [[2.1811, -8.4572, 0.0], [2.1811, 8.4572, 0.0], [0.0, 0.0, 4.2715]], "fractional_sites": [["La", 0.8942, 0.1058, 0.25], ["La", 0.1058, 0.8942, 0.75], ["Pt", 0.6807, 0.3193, 0.25], ["Pt", 0.3193, 0.6807, 0.75], ["Si", 0.5364, 0.4636, 0.25], ["Si", 0.4636, 0.5364, 0.75], ["Si", 0.2492, 0.7508, 0.25], ["Si", 0.7508, 0.2492, 0.75]]}, "notes_on_the_results": {"doubts": ["In HSE06 the program warned of a possible lower state, with a gap or unpaired spins, though true metals can get that warning too. None was searched for.", "In r²SCAN its ρλ differs 2.1-fold between directions, so a polycrystal's Hall coefficient can lie far from this mean."]}, "run_times": ["r²SCAN relaxation of the crystal, with a search for lower electronic states, in our DFT code (8 atoms): 248 s on 32 vCPUs (AMD EPYC).", "r²SCAN Fermi sheets at 295 K, with their orbits in a magnetic field, in our DFT code (8 atoms): 400 s on 16 vCPUs (AMD EPYC).", "r²SCAN Fermi sheets at 0 K, with their orbits in a magnetic field, in our DFT code, 2 runs (8 atoms): 108 to 137 s each on 16 vCPUs (AMD EPYC, Intel Xeon).", "PBEsol Fermi sheets at 295 K, with their orbits in a magnetic field, in our DFT code (8 atoms): 357 s on 16 vCPUs (AMD EPYC).", "LAK Fermi sheets at 295 K, with their orbits in a magnetic field, in our DFT code (8 atoms): 297 s on 16 vCPUs (Intel Xeon).", "HSE06 Fermi sheets at 295 K, with their orbits in a magnetic field, in our DFT code (8 atoms): 566 s on 16 vCPUs (Intel Xeon).", "r²SCAN with spin–orbit coupling Fermi sheets at 295 K, with their orbits in a magnetic field, in our DFT code, in which at least one calculation stopped for want of memory: 278 s on 16 vCPUs (AMD EPYC).", "r²SCAN with spin–orbit coupling Fermi sheets at 295 K, with their orbits in a magnetic field, in our DFT code (8 atoms): 193 s on 16 vCPUs (Intel Xeon).", "r²SCAN with spin–orbit coupling Fermi sheets at 295 K, for the sum over their triangles, in our DFT code (8 atoms): 212 s on 16 vCPUs (AMD EPYC)."]}